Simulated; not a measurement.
{"formula": "AgCuIn10S16", "space_group": "P-4m2", "property": "orbital make-up of the electronic states", "method": {"name": "r²SCAN, with Löwdin's projections of the states", "program": "our DFT code", "known_error": "In our tests on 61 crystals, our DFT code and VASP agreed within 0.05 eV on a centre and 1 point on a share nine times in ten, but another choice of orbitals often changes a share by 10 to 60% of itself, and typically moves a centre by 0.1 eV, or by 0.3 for an early metal's d and 0.7 for a metal's p."}, "notes": ["Our DFT code projects the states on free atoms' orbitals, made orthogonal by Löwdin's method, and our own script averages over energy, so counts and shares are approximate.", "A shell's centre is the mean energy of the middle 80% of its filled states, over all its element's atoms, and its marks are the means around their 10% and 90% points. Its count includes its share of the bonds, so a formally empty shell has one too.", "Energies are from the valence-band top, and states are counted down to −12 eV, or −17 for In 5s, In 5p and S 3p. A shell may have gaps between its marks, so its centre is a mean and needn't be a level. Weight in a distant band can pull a mark far out, and the centre too.", "The shares of the highest filled and the lowest empty state are means over any states that are degenerate with them. Those within 0.3 eV can differ, since a flatter band nearby can outweigh that state.", "The rest of the states lies in shells that aren't named, such as most elements' outer s, or in no orbital, as between the atoms. Most metals' empty p shells aren't projected on, so their neighbours' counts and shares take in part of that weight.", "These states are calculated without spin–orbit coupling, which would split In 5p.", "The remaining notes are on the crystal's structure and ground state.", "r²SCAN puts Cu's and Ag's filled d levels too high, so such a compound's gap is typically 0.6 to 1.1 eV too narrow, and can close."], "caution": "Some of these results are doubtful; see the notes after them.", "values": {"filled_shells": {"Ag 4d": {"electrons_per_atom": 9.8, "centre_eV": -3.09, "lower_mark_eV": -4.4, "upper_mark_eV": -1.2}, "Cu 3d": {"electrons_per_atom": 9.8, "centre_eV": -1.07, "lower_mark_eV": -2.8, "upper_mark_eV": -0.1}, "In 5s": {"electrons_per_atom": 0.9, "centre_eV": -6.54, "lower_mark_eV": -13.3, "upper_mark_eV": -3.7}, "In 5p": {"electrons_per_atom": 1.5, "centre_eV": null, "lower_mark_eV": null, "upper_mark_eV": -2.2}, "S 3p": {"electrons_per_atom": 4.7, "centre_eV": -2.96, "lower_mark_eV": -5.7, "upper_mark_eV": -1.1}}, "shares_within_0.3_eV_of_the_valence_band_top_percent": {"Cu 3d": 49, "S 3p": 42, "Ag 4d": 2, "In 5p": 2, "In 5s": 1, "the rest": 4}, "shares_within_0.3_eV_of_the_conduction_band_bottom_percent": {"In 5s": 51, "S 3p": 14, "In 5p": 8, "the rest": 26}, "shares_of_the_highest_filled_state_percent": {"Cu 3d": 50, "S 3p": 46, "In 5p": 1, "the rest": 3}, "shares_of_the_lowest_empty_state_percent": {"In 5s": 57, "In 5p": 7, "S 3p": 6, "the rest": 30}}, "structure": {"cell": {"a": 7.633, "c": 10.828}, "sites": [["Ag", "1a", 0, 0, 0], ["Cu", "1c", 0.5, 0.5, 0.5], ["In", "2g", 0, 0.5, 0.2504], ["In", "4j", 0.2663, 0, 0.3746], ["In", "4k", 0.2423, 0.5, 0.863], ["S", "4j", 0.2311, 0, 0.6173], ["S", "4j", 0.2658, 0, 0.1373], ["S", "4k", 0.2483, 0.5, 0.623], ["S", "4k", 0.2661, 0.5, 0.1144]], "relaxed_in": "r²SCAN", "starting_structure": "a calculated one from the Materials Project"}, "ground_state": {"method": "r²SCAN", "program": "our DFT code", "energy_above_hull_meV_per_atom": 0, "magnetic_order": "none"}, "notes_on_the_results": {"notes": ["Part of In 5p lies far down, among the s bands, which pull its lower mark down to −13.4 eV, and can pull its centre too, which comes out at −6.47 eV, so neither is given as a value.", "At the conduction-band bottom the band is so light that few k-points lie near it, so the shares within 0.3 eV of it may be off by 10 points."]}, "run_times": {"this_property": ["Our DFT code, r²SCAN single point with density of states (28 atoms, 48 k-points, 320-point k-mesh for the density of states): 91 s on 16 vCPUs (AMD EPYC)."]}}